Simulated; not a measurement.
{"material": "amorphous In₅₁Sn₄₉ oxide", "family": "amorphous oxide semiconductors", "design": {"base": "Sn", "second": "In", "second_percent": 51, "third": null, "third_percent": 0, "fourth": null, "fourth_percent": 0}, "nominal_atomic_percent": {"In": 18.58, "O": 63.57, "Sn": 17.85}, "method": "One cell of this glass, which learned potentials quenched from the melt and DFT then relaxed. One cell's values scatter about the glass's. Springs kept the hot anions from pairing. So fast a quench leaves more disorder than a real glass has, and the composition may really crystallise or unmix. VASP then calculated the cells in r²SCAN+rVV10 at one k-point, without spin. A cell counts as relaxed if no force is over 0.15 eV/Å. A learned potential proposes how the ions follow a strain or a field, and directions in which it slides are pinned. That can leave one cell's modulus a fifth too high. The moduli are Voigt's averages, an upper bound. Neighbours are counted within 1.32 times the cation's usual distance to its three nearest anions, and their means are over the cations. The mean bond length averages each kind of bond's median. The formation energy is from the elements' crystals and molecules, whose runs had their own cutoff and k-meshes, with no correction. The electrons' responses are plain r²SCAN's. The spectrum is of independent electrons on a finer mesh, with the empty bands raised by HSE06's shift. Tauc's line is fitted where α is 30,000 to 200,000 per cm, and no gap is given where it ends well below the cells' lowest transitions. The index is at 633 nm, from ε∞ in a finite field, with that spectrum's dispersion.", "check_against_measurements": {"summary": "Against measurements on dense films and bulk glasses of oxides and oxynitrides, this method's mean error, and its root-mean-square error in a change, were: density 1% low and 5% (45 cases); Young's modulus 18% low and 21% (29 cases); index 1% high and 3% (34 cases); dielectric constant κ 3% low and 37% (76 cases); Tauc gap 13% low and 23% (31 cases, and 1 with no value). Over amorphous materials of all sorts, they were 1% high and 2% for 50 bond lengths, and 1% high and 13% for 53 coordination numbers. No formation energy or thermal conductivity was compared.", "properties": {"density": {"bar": "met", "least_change_taken_as_resolved": "12%"}, "Young's modulus": {"bar": "missed, with an error in a change of 21% (23% among films), against a bar of 11% and 64% for predicting no change", "least_change_taken_as_resolved": "26%"}, "refractive index": {"bar": "missed, with an error in a change of 4.1% among films, against a bar of 3.5% and 19% for predicting no change", "least_change_taken_as_resolved": "7%"}, "dielectric constant κ": {"bar": "missed, with an error in a change of 37% (45% among films), against a bar of 15% and 90% for predicting no change", "least_change_taken_as_resolved": "57%"}, "mean bond length": {"bar": "missed, with an error in a change of 2.7% among films, against a bar of 2% and 22% for predicting no change", "least_change_taken_as_resolved": "4%"}, "mean coordination number": {"bar": "missed, with an error in a change of 13% (15% among films), against a bar of 10% and 69% for predicting no change", "least_change_taken_as_resolved": "17%"}}}, "atoms_in_the_cell": {"In": 18, "O": 61, "Sn": 17}, "density_g_per_cm3": 6.782, "youngs_modulus_gpa": 100.285, "mean_coordination": 5.8, "mean_bond_length_angstrom": 2.115, "formation_energy_ev_per_atom": -1.763, "bulk_modulus_gpa": 114.599, "shear_modulus_gpa": 37.029, "failures": [], "structure_from_the_learned_potential": {"cubic_cell_side_angstrom": 10.769, "positions_angstrom": {"In": [[10.681, 8.15, 10.002], [3.14, 0.33, 6.287], [3.789, 9.037, 1.222], [7.343, 8.384, 2.041], [8.9, 2.002, 9.608], [5.428, 2.467, 3.789], [0.434, 10.417, 1.843], [10.671, 5.268, 5.131], [8.014, 8.079, 5.662], [2.273, 3.03, 8.547], [7.752, 5.766, 8.691], [2.636, 6.19, 10.618], [4.813, 5.893, 2.176], [10.671, 4.641, 10.602], [0.218, 1.932, 6.25], [6.399, 0.697, 1.234], [2.22, 6.557, 7.479], [8.303, 3.527, 5.894]], "O": [[10.364, 1.072, 0.122], [1.095, 0.007, 6.03], [0.322, 7.332, 7.896], [6.223, 7.145, 9.242], [0.925, 8.958, 3.344], [9.983, 8.733, 1.242], [5.513, 7.699, 1.45], [3.808, 6.054, 4.126], [9.908, 0.949, 2.945], [2.427, 1.945, 10.393], [0.827, 6.239, 3.425], [0.386, 1.949, 8.429], [5.323, 9.541, 9.346], [2.462, 2.409, 6.513], [4.37, 0.779, 4.623], [6.879, 2.008, 10.438], [1.792, 9.771, 0.312], [6.335, 10.146, 2.909], [5.522, 0.889, 7.563], [1.792, 4.914, 9.096], [4.382, 6.58, 6.87], [1.788, 5.18, 6.042], [6.919, 8.828, 7.385], [9.046, 4.218, 9.46], [9.006, 1.337, 5.58], [8.25, 10.714, 8.922], [6.187, 4.365, 8.786], [4.417, 2.667, 9.066], [3.581, 3.393, 3.344], [9.136, 4.089, 3.986], [7.251, 1.88, 2.883], [0.608, 6.501, 0.219], [7.33, 5.563, 6.438], [7.44, 9.755, 0.5], [6.185, 7.712, 4.681], [9.253, 9.579, 6.423], [2.967, 7.133, 1.702], [6.962, 10.467, 5.317], [6.19, 4.836, 3.635], [3.686, 9.038, 3.407], [3.932, 4.639, 0.568], [9.4, 3.681, 1.404], [1.872, 7.995, 5.814], [1.25, 3.893, 1.369], [9.724, 7.122, 5.034], [8.767, 7.476, 9.505], [3.218, 7.539, 9.085], [4.444, 0.136, 0.57], [2.802, 0.264, 8.42], [0.866, 3.2, 4.407], [8.666, 9.119, 3.607], [6.628, 4.933, 1.008], [8.511, 6.608, 2.387], [6.518, 2.621, 5.549], [0.227, 9.769, 8.719], [4.948, 2.462, 1.459], [1.613, 1.426, 2.318], [4.551, 4.08, 6.094], [7.805, 2.296, 7.729], [10.149, 3.898, 6.626], [4.305, 9.347, 6.376]], "Sn": [[0.014, 2.754, 2.604], [2.361, 7.564, 3.857], [8.249, 0.367, 3.889], [10.157, 7.681, 3.02], [5.51, 5.844, 5.396], [4.509, 0.586, 9.365], [2.911, 2.707, 1.444], [2.768, 3.836, 5.07], [1.135, 0.453, 9.71], [0.349, 9.026, 6.771], [7.362, 8.916, 9.464], [5.756, 2.907, 7.415], [4.927, 8.118, 7.975], [7.729, 0.27, 7.056], [5.212, 9.651, 4.557], [5.653, 3.635, 10.611], [7.963, 4.665, 2.471]]}}, "structure_relaxed_by_dft": {"cubic_cell_side_angstrom": 10.741, "positions_angstrom": {"In": [[10.662, 8.133, 9.974], [3.116, 0.315, 6.274], [3.784, 9.014, 1.201], [7.298, 8.353, 2.07], [8.88, 1.999, 9.579], [5.417, 2.455, 3.771], [0.445, 10.382, 1.842], [10.652, 5.265, 5.121], [7.985, 8.001, 5.679], [2.254, 3.038, 8.521], [7.738, 5.757, 8.672], [2.622, 6.181, 10.595], [4.794, 5.861, 2.164], [10.642, 4.628, 10.573], [0.213, 1.924, 6.233], [6.389, 0.702, 1.23], [2.213, 6.542, 7.461], [8.29, 3.517, 5.878]], "O": [[10.334, 1.06, 0.137], [1.075, 10.74, 6.008], [0.303, 7.293, 7.865], [6.201, 7.115, 9.24], [0.919, 8.939, 3.348], [9.962, 8.71, 1.234], [5.489, 7.667, 1.431], [3.798, 6.036, 4.114], [9.891, 0.938, 2.942], [2.403, 1.955, 10.358], [0.824, 6.214, 3.402], [0.363, 1.948, 8.412], [5.309, 9.516, 9.35], [2.461, 2.393, 6.504], [4.341, 0.789, 4.612], [6.851, 1.998, 10.385], [1.798, 9.739, 0.305], [6.297, 10.128, 2.897], [5.514, 0.88, 7.543], [1.783, 4.92, 9.068], [4.379, 6.552, 6.87], [1.796, 5.166, 6.022], [6.892, 8.795, 7.375], [9.016, 4.207, 9.437], [8.987, 1.337, 5.565], [8.23, 10.68, 8.911], [6.169, 4.366, 8.74], [4.397, 2.667, 9.036], [3.577, 3.398, 3.323], [9.123, 4.085, 3.976], [7.253, 1.882, 2.875], [0.596, 6.485, 0.239], [7.327, 5.608, 6.399], [7.423, 9.723, 0.522], [6.164, 7.697, 4.646], [9.204, 9.549, 6.4], [2.952, 7.114, 1.702], [6.924, 10.464, 5.302], [6.175, 4.814, 3.62], [3.68, 9.018, 3.388], [3.92, 4.624, 0.544], [9.37, 3.649, 1.391], [1.879, 7.975, 5.797], [1.254, 3.888, 1.364], [9.738, 7.133, 5.044], [8.754, 7.453, 9.475], [3.197, 7.545, 9.073], [4.421, 0.158, 0.576], [2.801, 0.254, 8.403], [0.869, 3.175, 4.394], [8.639, 9.091, 3.608], [6.623, 4.919, 0.988], [8.482, 6.577, 2.395], [6.502, 2.627, 5.524], [0.239, 9.738, 8.673], [4.952, 2.467, 1.451], [1.632, 1.413, 2.313], [4.538, 4.071, 6.079], [7.782, 2.29, 7.705], [10.132, 3.898, 6.614], [4.297, 9.321, 6.371]], "Sn": [[0.022, 2.736, 2.592], [2.358, 7.543, 3.836], [8.238, 0.36, 3.887], [10.129, 7.66, 3.003], [5.489, 5.838, 5.371], [4.508, 0.591, 9.34], [2.912, 2.7, 1.431], [2.762, 3.809, 5.054], [1.128, 0.449, 9.682], [0.328, 8.981, 6.728], [7.345, 8.886, 9.46], [5.737, 2.898, 7.387], [4.913, 8.096, 7.973], [7.705, 0.259, 7.043], [5.191, 9.632, 4.552], [5.639, 3.635, 10.563], [7.943, 4.634, 2.461]]}}, "run_times": ["melt and quench on the learned potential PET-MAD-S 1.6, 3 runs (96 to 99 atoms): 2,203 to 3,297 s each on 16 vCPUs (AMD EPYC, Intel Xeon).", "r²SCAN+rVV10 relaxation in VASP, 6 runs (96 to 99 atoms): 443 to 1,543 s each on 16 vCPUs (AMD EPYC, Intel Xeon).", "r²SCAN response to a field in VASP, 4 runs (96 to 99 atoms): 1,571 to 3,548 s each on 16 vCPUs (AMD EPYC, Intel Xeon).", "r²SCAN+rVV10 force constants in VASP, 4 runs (96 to 99 atoms): 749 to 1,683 s each on 16 vCPUs (AMD EPYC, Intel Xeon).", "r²SCAN+rVV10 elastic constants in VASP, 6 runs (96 to 99 atoms): 1,162 to 3,193 s each on 16 vCPUs (AMD EPYC, Intel Xeon).", "HSE06 levels in VASP, 4 runs (96 to 99 atoms): 212 to 300 s each on 16 vCPUs (AMD EPYC, Intel Xeon).", "r²SCAN optical spectrum in VASP, 4 runs (96 to 99 atoms): 1,109 to 1,548 s each on 16 vCPUs (AMD EPYC, Intel Xeon).", "melt and quench on the learned potential PET-MAD-S 1.6, 2 runs (96 atoms): 10,281 to 11,883 s each on 4 vCPUs (AMD EPYC).", "melt and quench on the learned potential PET-MAD-S 1.6 (with VASP's single points, to correct its pressure) (99 atoms): 3,825 s on 16 vCPUs (AMD EPYC)."]}